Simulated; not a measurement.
{"film": "amorphous In–Ga–Zn oxide (In:Ga:Zn = 2:1:1)", "defect": "one or two trapped holes", "series": "Trapped holes in amorphous In–Ga–Zn oxide (In:Ga:Zn = 2:1:1), from site to site", "method": "Plane-wave PAW DFT in our DFT code, at the one k-point (¼, ¼, ¼) and at the film's own fixed lattice. r²SCAN found the structures, with the middle of a smooth cutoff at 330 eV in the searches and then at 540 eV. HSE06, DD-PBE0 and HISS are single points at those structures, at 510 eV. DD-PBE0 has 1/ε∞ = 0.267 of exact exchange, by the film's calculated ε∞, and HISS is a double range-separated hybrid. An even number of electrons was relaxed without spin, and then tested for a lower magnetic state in r²SCAN, but not in the hybrids. \"HSE06, relaxed\" is no single point, but has each structure converged again in HSE06. At each charge DFT relaxed starting structures about the site. Where a first round of those gave a form of the wanted sort, with an even number of electrons, a learned potential proposed more. The lowest form of that sort was taken, which needn't be the lowest in the cell. Where hops were searched, it then settled, step by step, into any lower minimum that it reaches with its charge kept, either over less than 0.2 eV or, if that minimum is no hop away, by a way no higher than its lowest hop. The film wasn't annealed about it. No atom comes or goes, and charge 0 is the perfect film. At +2 two O are bonded, as a peroxide. The first starts lay within about 3.5 Å of the chosen O, and were followed wherever they relaxed to. At +1 one hole is trapped, within 4.2 Å of the chosen O, and may lie on other atoms. A single hole counts as trapped if two atoms have at least 0.45 of its spin in r²SCAN, by Hirshfeld's moments. r²SCAN tends to spread a hole, and to distort the film too little about it. It may find none where a hybrid would, and the hybrids' single points may bind one too weakly. That, or a missed form, would make the correlation energy U too low. So a hole was also relaxed in HSE06 directly, with the metals pushed back from one O near the defect, and the spin set there. It began from r²SCAN's lowest minimum, or from the form with no hole, and r²SCAN's starts may include its result. In \"HSE06, relaxed\", levels and comparisons between sites take the lower of the two forms, unless that hole went over 4.2 Å away. Where it's over 0.1 eV the lower, those comparisons leave out the other methods' values that involve this charge, as a film's means always do. They leave out those values in every method where HSE06's hole didn't stay at the defect, and r²SCAN's lies over 0.2 eV above one that spread or went elsewhere. A formation energy has the Fermi level at the same method's conduction edge and has Kumagai and Oba's correction for a charge's images. A level (q/q′) is the Fermi level at which those charges' lowest forms tie. Unless they say otherwise, levels are counted from the same method's conduction edge in the perfect cell, with its atoms at rest, so a positive one is in the band. The valence edge is that cell's highest filled level, and a level under it means that the holes would rather be in the band. Two charges' forms may lie at different places, and what is calculated from both then includes the energy of that move. The edges are from a 2×2×2 mesh through Γ. Electrons that spread over more than a quarter of the atoms are the band's, and give no value. Atoms' charges and spins, lengths and harmonic wavenumbers are r²SCAN's, the last with all but the defect's own atoms held. A free energy adds the ideal gases, those atoms' modes and an O₂'s spin states, less the chosen O's three modes for each O of the film that those atoms include or replace, and no other change in the film's vibrations or edges. To see whether the glass itself had relaxed, each of r²SCAN's forms was undone and relaxed, which can miss a gain. A form one hop away wasn't, and may include one. It's the end of a hop that was recorded, and others may end lower. In, Ga and Zn count as bonded to O, F or N within 2.65, 2.35 and 2.5 Å, and to Cl within 0.35 more. Two anions are bonded within 2.1 Å, or 2.3 with Cl. A metal's count of O leaves out an added O₂. Its bond to O is broken or made if it passes that length by 0.15 Å on both sides. Coordinates are in Å from the middle of the defect's anions, or from the O that has most of a lone hole, as are a form's distances to the chosen site and to other forms. The film's change leaves out any atom that is added or taken out, with its bonds.", "film's_making": "The film is modelled by 8 cubic, periodic and stoichiometric cells of 171 atoms, with no surface and no hydrogen of their own. A learned potential cooled each from a melt, at 10 K/ps from 1,900 to 700 K, at no pressure. r²SCAN relaxed the cells to zero pressure, though a cube keeps a shear stress of about 1 GPa, and aged them: it put a vacancy (neutral, and +2) or a proton at each O, or a hydride beside each metal atom, relaxed, undid that and relaxed again, and kept any form that was over 0.04 eV lower with no O–O or metal–metal bond. A wider search can still find lower ones. A sputtered or ALD film isn't made so, and its structure may differ.", "known_errors": "At 30 sites of ten such defects in three compositions, r²SCAN's search was repeated with up to twice the starts and other random shakes. Of their 55 forms, 51 kept their energy within 0.05 eV. The other four differed by 0.3 to 0.5 eV (20 to 35% of r²SCAN's mean gap), two each way, so a search can miss a lower form. In cells four times as large, relaxed again in r²SCAN at the lower cutoff and with no new search, 55 formation energies moved by 0.13 eV, and 39 levels by 0.12 (root mean squares; both about 9% of that gap). Those of charged added O, of two holes and of two trapped electrons moved by up to 0.5. One lone hole spread further there. At the same structures, 16 r²SCAN levels differed in VASP by 0.04 eV, and 47 formation energies by 0.08 (root mean squares; 3 and 6% of that gap). From each method's conduction edge, 27 two-electron levels of added O, and of N, F or Cl in an O's place, lay on average 0.60 eV higher in r²SCAN than in the RPA with G₀W₀'s edge, and 0.42 higher in HSE06 (20 and 14% of G₀W₀'s gap). DD-PBE0's and HISS's differed from the RPA's by 2 and 4% of it (root mean squares).", "lab_check": "No energy or level of this defect in an amorphous film was compared with a measurement, so those and their trends with composition are unchecked. We found no sound measured energy of a peroxide of In, Ga or Zn. In crystals, the enthalpies of making Li₂O₂, SrO₂ and BaO₂ from their metals' oxides and O₂ were compared with measured ones, at 298 K and with r²SCAN's harmonic modes. HSE06's were too high by 0.29 eV for each added O (a root mean square; 49% of their size), which misses our bar of 0.2 eV, DD-PBE0's by 49%, HISS's by 41% and r²SCAN's by 27%. HSE06's changes between metals were off by 17% of the measured changes, within our bar of 50%. In crystalline β-Ga₂O₃ a spin resonance is put down to a hole that traps itself on one O, though that is disputed. r²SCAN's search found none there, which is a miss. HSE06's direct relaxation was added after that, and so doesn't count, but traps one, with its level 0.14 eV (3% of the gap) over the valence edge. HSE06's gap of amorphous InGaZnO₄ is 21% under measured ones, and DD-PBE0's and HISS's are 8 to 9% over.", "cell": {"atoms": "In36 Ga18 Zn18 O99", "side_Å": 13.19, "film's_density_g/cm³": 6.1}, "site": "cell 5, site 95, an O that was chosen for having the largest share of its cell's highest filled level in r²SCAN", "that_O_in_the_perfect_film": {"its_metals_(and_how_many_O_each_has)": "Ga at 1.88 Å (5 O), Zn at 1.88 Å (4 O), Zn at 1.91 Å (4 O)", "Bader_charge_e": -1.29, "electron's_potential_energy_over_the_mean_at_O_eV": 0.65, "atoms_within_3.5_Å_of_it_xyz": "O 0.00 0.00 0.00; Ga -1.49 -0.77 -0.84; Zn 0.78 -0.88 1.47; Zn 1.03 1.18 -1.09; O -1.97 -1.71 0.72; O -0.43 -1.80 -2.05; O 0.47 2.90 -0.57; O 2.86 0.64 -0.68; O -2.80 0.70 -0.84; O -0.51 -0.30 2.97; In -2.47 -0.08 2.04; O 2.15 0.32 2.44; O -2.14 1.93 1.60; O 0.91 1.12 -3.10"}, "cell's_gap_eV": {"r²SCAN": 1.26, "HSE06": 2.34, "DD-PBE0": 3.2, "HISS": 3.25, "HSE06, relaxed": 2.39}, "calculated_static_permittivity_in_the_correction": 13.8, "charges": [{"charge": "+2", "starting_structures": "46, of which 2 shared their charge with a band, or had no bond to hold it", "it_is": "a peroxide ion", "bonds": ["O–O at 1.507 Å"], "its_anions": [{"atom": "O", "its_metals_(and_how_many_O_each_has)": "Zn at 1.89 Å (4 O), Zn at 2.13 Å (4 O)", "Bader_charge_e": -0.7}, {"atom": "O", "its_metals_(and_how_many_O_each_has)": "Ga at 1.90 Å (5 O), In at 2.25 Å (5 O)", "Bader_charge_e": -0.74}], "from_the_chosen_site_Å": 0.87, "film's_change": {"furthest_move": "O by 1.13 Å", "move_over_0.5_Å": "1 O and 1 Ga", "bonds_broken": "1 In–O and 1 Zn–O", "bonds_made": "1 Ga–O"}, "atoms_within_3.5_Å_xyz": "O 0.67 0.33 -0.09; O -0.67 -0.33 0.09; Ga -1.18 -0.06 -1.72; Zn 1.53 -0.40 1.43; In -1.77 0.65 1.79; O 0.15 -1.18 -2.42; Zn 1.56 1.76 -1.38; O 0.11 0.29 2.75; O -2.43 1.36 -1.23; O -1.56 2.58 1.21; In 1.06 -2.79 -1.51", "its_own_atoms'_wavenumbers_cm⁻¹": [825, 543, 511, 312, 181, 158], "formation_energy_eV": {"r²SCAN": 2.87, "HSE06": 3.16, "DD-PBE0": 3.91, "HISS": 3.99, "HSE06, relaxed": 3.2}, "of_which_the_images'_correction_in_r²SCAN_eV": 0.45}, {"charge": "+1", "starting_structures": "11", "atoms_with_at_least_0.1_of_the_hole's_spin": [{"atom": "O", "its_metals_(and_how_many_O_each_has)": "Ga at 1.94 Å (5 O), Zn at 2.15 Å (5 O), In at 2.25 Å (5 O), Zn at 2.37 Å (5 O)", "Bader_charge_e": -1.14, "spin": 0.32}, {"atom": "O", "its_metals_(and_how_many_O_each_has)": "Zn at 1.93 Å (4 O), Ga at 1.93 Å (5 O), Zn at 1.95 Å (5 O)", "Bader_charge_e": -1.12, "spin": 0.29, "from_the_first_Å": 2.41}, {"atom": "O", "its_metals_(and_how_many_O_each_has)": "Zn at 1.85 Å (4 O), In at 2.06 Å (6 O), In at 2.10 Å (6 O)", "Bader_charge_e": -1.22, "spin": 0.1, "from_the_first_Å": 5.08}], "from_the_chosen_site_Å": 2.39, "film's_change": {"furthest_move": "O by 0.48 Å", "bonds_broken": "1 In–O"}, "atoms_within_3.5_Å_xyz": "O 0.00 0.00 0.00; Ga -0.02 0.93 -1.71; Zn -0.09 -2.08 0.52; In -0.90 1.62 1.27; Zn 2.15 0.73 0.70; O 1.43 1.78 -0.77; O 1.00 1.40 2.25; O -2.66 0.48 1.09; O -1.94 -2.20 0.08; O -1.66 -0.07 -2.43; In -2.85 -0.50 -0.71; O 1.67 -2.50 -0.16; O 1.11 -0.11 -2.83; O -1.36 2.35 -1.58; O 0.63 -1.87 2.53; In 2.03 -1.79 -2.05", "formation_energy_eV": {"r²SCAN": 1.31, "HSE06": 1.9, "DD-PBE0": 2.32, "HISS": 2.54, "HSE06, relaxed": 1.82}, "of_which_the_images'_correction_in_r²SCAN_eV": 0.11, "the_hole_as_it_relaxed_in_HSE06_directly,_with_that_method's_lengths_and_spins": {"atoms_with_at_least_0.1_of_the_hole's_spin": [{"atom": "O", "its_metals_(and_how_many_O_each_has)": "Ga at 1.97 Å (5 O), In at 2.23 Å (5 O), Zn at 2.32 Å (5 O)", "spin": 0.59}, {"atom": "O", "its_metals_(and_how_many_O_each_has)": "Ga at 1.92 Å (5 O), Zn at 1.93 Å (4 O), Zn at 1.99 Å (4 O)", "spin": 0.29, "from_the_first_Å": 2.29}], "from_the_chosen_site_Å": 2.38, "from_the_other_charges'_forms_Å": {"+2": 1.5}, "film's_change": {"furthest_move": "O by 0.37 Å", "bonds_broken": "1 In–O"}, "formation_energy_eV": {"HSE06, relaxed": 1.82}}}], "between_the_charges'_forms_in_r²SCAN_Å": {"+2 and +1": 1.5}, "levels_from_the_conduction_edge_eV": {"(+2/0)": {"r²SCAN": -1.44, "HSE06": -1.58, "DD-PBE0": -1.96, "HISS": -2.0, "HSE06, relaxed": -1.6}, "(+2/+1)": {"r²SCAN": -1.56, "HSE06": -1.26, "DD-PBE0": -1.59, "HISS": -1.45, "HSE06, relaxed": -1.38}, "(+1/0)": {"r²SCAN": -1.31, "HSE06": -1.9, "DD-PBE0": -2.32, "HISS": -2.54, "HSE06, relaxed": -1.82}}, "those_levels_over_the_valence_edge_eV": {"(+2/0)": {"r²SCAN": -0.18, "HSE06": 0.76, "DD-PBE0": 1.24, "HISS": 1.25, "HSE06, relaxed": 0.8}, "(+2/+1)": {"r²SCAN": -0.3, "HSE06": 1.09, "DD-PBE0": 1.61, "HISS": 1.8, "HSE06, relaxed": 1.02}, "(+1/0)": {"r²SCAN": -0.06, "HSE06": 0.44, "DD-PBE0": 0.88, "HISS": 0.71, "HSE06, relaxed": 0.57}}, "correlation_energy_U,_the_second_electron's_level_less_the_first's_eV": {"r²SCAN": 0.25, "HSE06": -0.65, "DD-PBE0": -0.73, "HISS": -1.09, "HSE06, relaxed": -0.45}, "notes": ["In r²SCAN the level (+2/0) is under the valence edge, so that charge's holes would rather be in the band.", "In r²SCAN the level (+2/+1) is under the valence edge, so that charge's holes would rather be in the band.", "In r²SCAN the level (+1/0) is under the valence edge, so that charge's holes would rather be in the band."], "note_on_the_runs": "A run of rough relaxations has up to four, with the time of all and the steps of the longest.", "run_times": ["rough r²SCAN relaxations of a search, in our DFT code, 25 runs (171 atoms): 256 to 1,897 s each on 4 vCPUs (AMD EPYC, Intel Xeon).", "relaxations with a learned potential, and not DFT (171 atoms): 7 s on one shared H100.", "r²SCAN relaxation and single point, in our DFT code, 3 runs (171 atoms): 189 to 506 s each on 8 vCPUs (AMD EPYC, Intel Xeon).", "single points in HSE06, DD-PBE0, HISS, with the search for lower states, in our DFT code, 3 runs (171 atoms): 42 to 136 s each on one H100.", "HSE06 relaxation and single point, in our DFT code, 3 runs (171 atoms): 24 to 66 s each on one H100.", "r²SCAN force constants by finite differences, in our DFT code, 2 runs (171 atoms): 292 to 750 s each on 8 vCPUs (AMD EPYC, Intel Xeon).", "rough r²SCAN relaxations of a search, in our DFT code (171 atoms): 49 s on 8 vCPUs (AMD EPYC).", "HSE06 relaxation and single point, in our DFT code (171 atoms): 23 s on one H200.", "single points in r²SCAN, HSE06, DD-PBE0, HISS, with the search for lower states, in our DFT code (171 atoms): 144 s on one H200.", "single points in HSE06, with the search for lower states, in our DFT code (171 atoms): 37 s on one H200."]}